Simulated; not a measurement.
{"formula": "TlBr4", "space_group": "C2/m", "property": "Bader charges", "method": {"name": "r²SCAN+rVV10, with Bader's analysis of the density", "program": "our DFT code", "known_error": "In our tests on over 100 crystals, our DFT code's and VASP's mean charges of an element differed by 0.01 e in the median, and by about 0.3 e at most, in perchlorates, where our DFT code's match a calculation with all the electrons."}, "notes": ["Sites are numbered by element in the order of the structure's list, and are given only where an element's atoms differ by 0.05 e or more.", "A Bader charge is not an oxidation state: in a salt it's usually smaller, and in an alloy it also counts how the atoms share the space.", "Our own script averages the atoms' charges, and gives any maximum of the density on a bond between two like atoms of a non-metal or metalloid to those atoms.", "The values leave out spin–orbit coupling.", "The remaining notes are on the crystal's structure and ground state.", "The gap of a halide in r²SCAN+rVV10 is typically 25 to 35% too narrow, by our tests."], "caution": "The crystal's structure or ground state is in some doubt; see the notes after the results.", "values": {"mean_charges_e": {"Tl": 1.15, "Br": -0.29}, "charges_of_unlike_sites_e": {"Br1": -0.4, "Br2": 0.0, "Br3": -0.38}, "mean_basin_volumes_Å3": {"Tl": 19.4, "Br": 36.8}}, "structure": {"cell": {"a": 6.914, "b": 11.871, "c": 9.359, "beta": 79.53}, "sites": [["Tl", "4g", 0, 0.1687, 0], ["Br", "4i", 0.1146, 0, 0.1721], ["Br", "4i", 0.3431, 0, 0.4761], ["Br", "8j", 0.1327, 0.3272, 0.1753]], "relaxed_in": "r²SCAN+rVV10", "starting_structure": "a calculated one from the Alexandria database"}, "ground_state": {"method": "r²SCAN+rVV10", "program": "our DFT code", "energy_above_hull_meV_per_atom": 53, "magnetic_order": "none"}, "notes_on_the_results": {"notes": ["The basins leave out 12% of the cell, where the density is under 0.001 electrons per bohr³.", "The remaining notes are on the crystal's structure and ground state.", "The crystal's relaxation moved far from the starting structure."]}, "run_times": {"this_property": ["Our DFT code, r²SCAN+rVV10 single point with Bader charges (10 atoms, 96 k-points): 18 s on 4 vCPUs (AMD EPYC)."]}}